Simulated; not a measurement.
{"formula": "CaMg7Al5", "space_group": "Imm2", "property": "optical response and colour of a metal", "method": {"name": "r²SCAN", "program": "dft", "known_error": "In our tests on 21 metals, its reflectance near 633 nm missed the measured one by 4 percentage points in the median, but by 19 to 28 in copper, TiN and AuAl₂, and in an earlier test by 38 in VN."}, "notes": ["The spectrum is that of independent particles, without local fields or spin–orbit coupling. The free electrons' damping isn't calculated, but taken as 0.1 eV. The transitions between bands are smeared by 0.1 eV, and their lifetimes, which would smooth peaks and dips, are left out.", "A reflectance is a flat surface's at normal incidence, and the colour is that of its mirror reflection in daylight. They and ε are means over polarisations. The film is free-standing and has that mean ε, and the sunlight is AM1.5G. The sphere is far smaller than the wavelength, and a value for a range is a mean over photon energy.", "The lowest plasmon is taken as the first energy at which ε₁ rises through zero with an ε₂ under 2, or under 5 if that zero is sharp. The strongest peak of energy loss can lie far higher. Over 8 eV ε₁ often grazes zero, so the plasmon can be many eV wide, and another zero could have counted. Its energy hasn't been tested against measurement."], "structure": {"cell": {"a": 5.561, "b": 9.833, "c": 9.951}, "sites": [["Ca", "2a", 0, 0, 0], ["Mg", "2a", 0, 0, 0.3446], ["Mg", "2a", 0, 0, 0.641], ["Mg", "2b", 0, 0.5, 0.2697], ["Mg", "4d", 0, 0.2922, 0.4918], ["Mg", "4d", 0, 0.3507, 0.9898], ["Al", "2b", 0, 0.5, 0.7129], ["Al", "8e", 0.2496, 0.2448, 0.2407]], "relaxed_in": "r²SCAN", "starting_structure": "a calculated one from the Alexandria database"}, "values": {"unscreened_plasma_energy_of_free_electrons_eV": 5.1, "least_unscreened_plasma_energy_over_polarisations_eV": 4.32, "polarisation_of_plasmon_and_onset": "along a", "lowest_plasmon_eV": 12.42, "interband_onset_eV": null, "reflectance_percent": {"450 nm": 80, "550 nm": 80, "633 nm": 80, "650 nm": 80}, "permittivity_at_633_nm": {"ε1": -27, "ε2": 22}, "interband_ε2": {"0.5 eV": 154, "0.75 eV": 98, "1 eV": 71, "1.25 eV": 51, "1.5 eV": 35, "2 eV": 21, "3 eV": 7.5, "5 eV": 1.9}, "plasmonic_quality_−ε1/ε2_at_633_nm": 1.2, "colour_CIELAB": {"L*": 92, "a*": 0, "b*": 0, "C*": 0}, "sunlight_absorbed_by_an_opaque_piece_percent": 19, "daylight_through_a_10_nm_film_percent": 17, "width_of_hyperbolic_range_eV": 0.0, "absorption_of_a_small_sphere_in_water_um2_per_um3": {"400 to 700 nm": 8.2, "700 to 1350 nm": 2.0}, "mean_interband_ε2_from_800_to_2500_nm": 76}, "ground_state": {"method": "r²SCAN", "program": "dft", "energy_above_hull_meV_per_atom": 24, "magnetic_order": "none"}, "notes_on_the_results": {"notes": ["The free electrons' plasma energy is 5.10 eV (5.9 along a, 5.0 along b and 4.3 along c). The plasmon is given for light polarised along a, where the crystal conducts best. With the transitions between bands, the lowest plasmon lies at 12.42 eV, where that polarisation's ε₁ rises through zero and ε₂, with the free electrons' part, is 0.06.", "For light polarised along a, the ε₂ of the transitions between bands is already over 1 at 0.3 eV, the lowest energy that is looked at, so no onset is given. A clear window, in which it stays under 1 just above the plasmon, is looked for only where the plasmon lies under 5 eV.", "At 633 nm, depending on the polarisation, it reflects 82% along a, 79% along b and 79% along c, a contrast of 3 points.", "The absorption of a small sphere of it in water has no strong, clear peak between 0.5 and 5 eV, but rises to 147 μm² per μm³ by 5 eV. The sphere's plasmon needs ε₁ near −3.5 and a small ε₂."]}, "run_times": {"this_property": ["r²SCAN single point with independent-particle optics (13 atoms, 256 k-points, 128-point k-mesh for the optics, 132 bands, k·p interpolation between the k-points): 2.4 min on 4 vCPUs (AMD EPYC)."]}}